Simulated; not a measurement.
{"material": "amorphous SiO₂/largely crystalline HfO₂ with an oxide layer of 50% Ho and 50% Tl", "family": "dipole layers between amorphous silica and largely crystalline hafnia", "design": {"dopant": "Ho", "codopant": "Tl", "share": 50}, "added_cations_1e14_per_cm2": {"Ho": 3.63, "Tl": 3.63}, "method": "Learned potentials made this structure. NEP89 quenched the two films, and PET-MAD relaxed them, and then, with every mass set to 25 u, melted the middle of the stack at 5000 K, held it at 3200 K for 4.5 ps, cooled it to 1400 K in 9 ps and then to 100 K, and relaxed it. r²SCAN in our DFT code at 500 eV (PAW, Γ point, dipole correction) then relaxed it for up to 12 steps, towards 0.12 eV/Å. Atoms tagged 0 stayed where the potentials put them, and those tagged 2 moved as one body. The undoped stacks' and crystalline oxides' values were calculated beforehand in our DFT code, with the same PAW files. A threshold shift is the vacuum step of a blank, which is the same stack with a layer of HfO₂, less this stack's. The learned potential is poor for open 4f shells, so it melted Y in place of Ho, and only the DFT relaxation tells the two apart. There Ho is trivalent, with its 4f electrons held in the core, so their levels are left out of the gap.", "check_against_measurements": "This method missed its check: for six elements, differences between mean shifts were 0.32 V off, where 0.25 was allowed and predicting no change gives 0.44. That supports a large change's direction, and not its size. The other quantities are unchecked. No measured shift was compared for Ho. No measured shift was compared for Tl.", "limits": "There is no silicon channel, gate metal or fixed charge, and the layer was put at the interface by hand. The potentials have no explicit long-range electrostatics. PET-MAD's energies favour large dipoles more than r²SCAN's do, so it probably exaggerates differences between layers. The slab's free faces can set its gap. The melt's height is fixed by an assumed volume for each oxide, which the added thickness mostly repeats.", "note": "This is one small glass. Its step scatters from glass to glass by 0.6 to 1.2 V, depending on the layer, so only the mean of many is a prediction. A state's shares are as our DFT code divides it among the atoms, and another division would give other shares.", "caution": "Some of these results are doubtful; see the notes after them.", "zero_of_the_shifts": "The blank only adds HfO₂ to HfO₂, which should shift nothing, yet its vacuum step lies 0.26 ± 0.05 V from that of the stack with no layer, for an unknown cause. So the zero of these shifts is unsure by about that much, and those from the blank were mostly more negative than the measured ones.", "threshold_shift_of_all_cells_V": {"mean": -0.807, "standard_error": 0.076, "cells": 126, "mean_from_the_stack_with_no_layer": -0.536}, "r2SCAN": {"vacuum_step_hafnia_less_silica_eV": 0.052, "slab_gap_eV": 3.42, "highest_filled_state_shares": {"Si": 0.0, "O": 0.96, "Hf": 0.04, "Ho": 0.0, "Tl": 0.0}, "lowest_empty_state_shares": {"Si": 0.03, "O": 0.33, "Hf": 0.02, "Ho": 0.04, "Tl": 0.59}, "threshold_shift_V": -1.678, "largest_force_left_eV_per_angstrom": 0.1, "dopants": {"Ho": {"effective_coordination_number": 5.37, "oxygen_bond_angstrom": 2.275, "share_of_its_oxygens_on_Si": 0.32, "share_of_its_oxygens_on_Hf": 0.68}, "Tl": {"effective_coordination_number": 4.06, "oxygen_bond_angstrom": 2.647, "share_of_its_oxygens_on_Si": 0.47, "share_of_its_oxygens_on_Hf": 0.59}}, "Si_O_Si_bridges": 46, "oxygens_on_one_Si": 5, "O_O_bonds": 0}, "structure_from_the_learned_potentials": {"cell_angstrom": [10.5, 10.5, 29.0], "elements": "Si Si O O Si O O Si O Si Si Si O O O O Si Si O O O O Si O O O O O Si O Si O O O O O Si O Si O Si O O O O O O O O O Si O Si Si Si Si O Si O O O O O Si Si O O O O O O Si O O O O O O Hf O O O O O Hf O O Hf O Hf O O Hf O O O Hf Hf O Hf Hf O O Hf O O O O Hf Hf O Hf Hf Hf O O O O Hf O O O O O O O Hf O Hf Hf O O Hf O O O O Hf Hf Hf O Hf O O O O O Ho Tl Tl O O Ho Tl O Tl O Ho O Ho", "tags": "1001111011100101110100101010010110101001110001111110100011100001001110101122122121122222211111211212222112122221212111122211111121222121212111221111111111111111", "positions_angstrom": [[6.863, 4.477, 13.124], [10.06, 7.42, 6.302], [2.42, 7.739, 7.441], [3.468, 8.129, 9.816], [9.993, 0.92, 12.956], [0.717, 3.392, 9.532], [6.545, 4.414, 10.438], [6.4, 3.985, 6.849], [5.611, 9.462, 10.04], [3.005, 1.564, 11.701], [7.0, 1.287, 12.556], [7.18, 6.887, 5.996], [9.618, 8.591, 7.354], [2.748, 0.556, 13.009], [2.889, 2.609, 8.365], [0.71, 9.324, 9.937], [10.256, 3.291, 10.81], [7.871, 4.38, 9.563], [6.654, 5.325, 5.906], [10.379, 4.743, 11.612], [2.307, 5.9, 5.645], [6.117, 7.909, 5.266], [5.258, 5.232, 10.925], [0.992, 3.598, 6.839], [4.116, 4.56, 9.992], [8.722, 7.001, 5.436], [9.796, 7.439, 11.49], [6.251, 1.048, 8.413], [8.091, 9.01, 7.719], [5.378, 4.984, 12.567], [3.432, 8.661, 8.291], [2.17, 0.884, 10.496], [10.384, 2.087, 11.891], [0.709, 1.144, 8.286], [8.763, 3.171, 10.164], [4.889, 4.062, 7.418], [9.239, 5.914, 11.399], [2.571, 5.163, 8.119], [4.986, 8.916, 5.89], [1.619, 8.212, 12.367], [1.55, 0.085, 9.252], [10.273, 9.93, 12.319], [0.806, 8.001, 5.398], [0.138, 6.085, 7.063], [6.625, 2.439, 6.268], [6.036, 0.321, 13.521], [7.152, 0.872, 11.002], [8.051, 5.501, 12.496], [2.635, 3.069, 11.898], [8.672, 5.76, 9.888], [4.743, 8.339, 10.794], [2.778, 10.134, 8.284], [0.421, 8.687, 11.428], [1.266, 2.675, 8.174], [3.678, 4.028, 8.485], [6.469, 0.862, 6.788], [5.4, 6.849, 10.836], [4.405, 10.404, 13.065], [6.875, 2.885, 12.767], [7.447, 4.266, 8.048], [7.717, 10.283, 6.732], [4.834, 8.659, 7.497], [3.55, 8.438, 5.204], [6.711, 0.068, 9.672], [1.484, 5.181, 6.894], [7.299, 7.582, 7.482], [4.586, 1.088, 11.77], [7.971, 9.637, 9.201], [8.418, 0.952, 13.298], [5.354, 0.035, 5.863], [4.468, 8.936, 12.265], [2.321, 7.546, 5.826], [6.006, 9.547, 18.055], [8.192, 9.721, 16.51], [3.582, 4.447, 23.745], [6.028, 7.941, 23.793], [9.003, 0.735, 18.595], [6.347, 6.189, 21.981], [7.464, 0.941, 22.26], [8.161, 7.482, 17.791], [3.627, 6.186, 21.784], [4.015, 9.777, 14.614], [2.062, 8.029, 20.062], [8.881, 9.689, 21.784], [7.465, 4.44, 22.267], [8.835, 7.942, 23.741], [3.581, 0.942, 23.736], [2.216, 7.938, 22.262], [6.023, 0.937, 23.786], [1.5, 2.676, 19.159], [7.122, 1.315, 20.096], [7.994, 4.612, 17.532], [10.07, 7.552, 16.897], [0.345, 8.934, 15.683], [8.829, 0.943, 23.737], [5.179, 1.447, 16.191], [1.457, 6.258, 19.241], [10.129, 6.189, 23.37], [1.622, 0.96, 20.185], [2.216, 4.44, 22.267], [4.881, 9.687, 23.364], [6.346, 2.691, 21.978], [1.101, 9.69, 21.982], [4.529, 4.825, 18.368], [10.344, 9.093, 18.334], [6.026, 4.436, 23.796], [1.945, 4.465, 20.007], [8.875, 2.694, 21.784], [4.878, 6.188, 23.372], [2.213, 0.941, 22.265], [3.626, 2.697, 21.786], [7.053, 6.166, 16.49], [7.468, 7.939, 22.266], [5.378, 2.386, 20.154], [1.097, 6.189, 21.975], [10.248, 3.143, 18.535], [5.307, 4.789, 16.476], [7.347, 8.04, 20.112], [8.273, 2.668, 18.809], [8.833, 4.447, 23.742], [3.629, 9.687, 21.78], [1.096, 2.69, 21.975], [4.242, 0.978, 19.406], [8.202, 2.183, 16.585], [7.715, 4.266, 20.134], [5.997, 7.623, 15.621], [1.529, 9.77, 19.127], [6.045, 6.314, 18.479], [10.128, 9.689, 23.371], [8.045, 6.161, 19.509], [0.778, 7.937, 23.792], [0.772, 0.941, 23.794], [4.878, 2.69, 23.371], [4.921, 4.296, 20.16], [0.776, 4.437, 23.792], [9.986, 6.363, 19.209], [3.585, 7.94, 23.735], [7.943, 9.492, 18.612], [10.127, 2.69, 23.369], [6.453, 3.054, 16.292], [1.585, 0.973, 17.607], [3.694, 1.026, 17.575], [6.352, 9.688, 21.973], [8.875, 6.191, 21.784], [0.272, 0.912, 14.37], [3.445, 6.467, 18.465], [1.116, 6.369, 17.229], [6.092, 9.795, 15.782], [3.58, 6.988, 15.586], [2.235, 4.78, 13.231], [3.187, 3.056, 17.986], [3.219, 9.493, 18.03], [1.713, 9.505, 14.112], [8.185, 8.159, 13.782], [7.046, 4.504, 14.738], [10.033, 4.203, 15.954], [6.1, 2.905, 18.273], [4.766, 8.147, 19.234], [8.906, 6.552, 15.55], [9.935, 0.524, 16.538]]}, "structure_after_r2SCAN": {"cell_angstrom": [10.5, 10.5, 29.0], "elements": "Si Si O O Si O O Si O Si Si Si O O O O Si Si O O O O Si O O O O O Si O Si O O O O O Si O Si O Si O O O O O O O O O Si O Si Si Si Si O Si O O O O O Si Si O O O O O O Si O O O O O O Hf O O O O O Hf O O Hf O Hf O O Hf O O O Hf Hf O Hf Hf O O Hf O O O O Hf Hf O Hf Hf Hf O O O O Hf O O O O O O O Hf O Hf Hf O O Hf O O O O Hf Hf Hf O Hf O O O O O Ho Tl Tl O O Ho Tl O Tl O Ho O Ho", "tags": "1001111011100101110100101010010110101001110001111110100011100001001110101122122121122222211111211212222112122221212111122211111121222121212111221111111111111111", "positions_angstrom": [[6.864, 4.581, 13.011], [10.06, 7.42, 6.302], [2.42, 7.739, 7.441], [3.449, 8.152, 9.818], [9.977, 1.028, 12.907], [0.698, 3.438, 9.488], [6.545, 4.548, 10.391], [6.4, 3.985, 6.849], [5.596, 9.496, 10.019], [2.961, 1.69, 11.632], [6.999, 1.384, 12.508], [7.18, 6.887, 5.996], [9.618, 8.591, 7.354], [2.706, 0.724, 12.957], [2.889, 2.609, 8.365], [0.72, 9.345, 9.926], [10.253, 3.382, 10.776], [7.879, 4.476, 9.544], [6.654, 5.325, 5.906], [10.388, 4.841, 11.551], [2.307, 5.9, 5.645], [6.117, 7.909, 5.266], [5.235, 5.309, 10.89], [0.992, 3.598, 6.839], [4.118, 4.598, 9.964], [8.722, 7.001, 5.436], [9.818, 7.525, 11.457], [6.251, 1.048, 8.413], [8.091, 9.01, 7.719], [5.349, 5.033, 12.511], [3.432, 8.661, 8.291], [2.131, 0.947, 10.462], [10.366, 2.182, 11.838], [0.709, 1.144, 8.286], [8.752, 3.268, 10.154], [4.889, 4.062, 7.418], [9.252, 6.016, 11.335], [2.571, 5.163, 8.119], [4.986, 8.916, 5.89], [1.612, 8.336, 12.412], [1.55, 0.096, 9.246], [10.278, 10.046, 12.273], [0.806, 8.001, 5.398], [0.138, 6.085, 7.063], [6.625, 2.439, 6.268], [5.97, 0.479, 13.447], [7.158, 0.917, 10.968], [8.038, 5.601, 12.385], [2.58, 3.197, 11.794], [8.702, 5.852, 9.815], [4.711, 8.41, 10.801], [2.778, 10.134, 8.284], [0.43, 8.772, 11.44], [1.266, 2.675, 8.174], [3.678, 4.028, 8.485], [6.469, 0.862, 6.788], [5.373, 6.926, 10.841], [4.339, 10.553, 13.0], [6.905, 2.988, 12.664], [7.447, 4.266, 8.048], [7.717, 10.283, 6.732], [4.834, 8.659, 7.497], [3.55, 8.438, 5.204], [6.714, 0.082, 9.67], [1.484, 5.181, 6.894], [7.299, 7.582, 7.482], [4.53, 1.197, 11.665], [7.964, 9.634, 9.199], [8.401, 1.034, 13.26], [5.354, 0.035, 5.863], [4.425, 9.056, 12.243], [2.321, 7.546, 5.826], [5.831, 9.779, 17.869], [8.024, 9.997, 16.352], [3.366, 4.731, 23.479], [5.811, 8.226, 23.527], [8.875, 1.001, 18.426], [6.131, 6.474, 21.714], [7.248, 1.226, 21.994], [7.984, 7.752, 17.575], [3.41, 6.471, 21.518], [3.926, 9.967, 14.556], [1.892, 8.306, 19.802], [8.664, 9.973, 21.518], [7.248, 4.725, 22.0], [8.618, 8.226, 23.475], [3.364, 1.227, 23.47], [1.999, 8.223, 21.996], [5.806, 1.221, 23.519], [1.346, 2.946, 18.889], [6.908, 1.585, 19.835], [7.859, 4.88, 17.329], [9.907, 7.777, 16.724], [0.172, 9.182, 15.541], [8.612, 1.228, 23.471], [5.048, 1.683, 15.984], [1.305, 6.521, 19.003], [9.912, 6.474, 23.104], [1.444, 1.245, 19.927], [1.999, 4.725, 22.001], [4.664, 9.972, 23.098], [6.13, 2.976, 21.712], [0.884, 9.974, 21.716], [4.368, 5.105, 18.096], [10.155, 9.371, 18.122], [5.81, 4.721, 23.53], [1.764, 4.73, 19.752], [8.658, 2.979, 21.518], [4.661, 6.472, 23.106], [1.996, 1.226, 21.999], [3.409, 2.982, 21.52], [6.923, 6.411, 16.29], [7.251, 8.223, 22.0], [5.164, 2.683, 19.897], [0.88, 6.473, 21.709], [10.08, 3.419, 18.332], [5.17, 5.056, 16.194], [7.146, 8.306, 19.873], [8.115, 2.93, 18.615], [8.616, 4.731, 23.476], [3.412, 9.971, 21.514], [0.879, 2.974, 21.709], [4.028, 1.301, 19.111], [8.053, 2.426, 16.421], [7.511, 4.553, 19.888], [5.928, 7.869, 15.338], [1.35, 10.051, 18.891], [5.868, 6.586, 18.234], [9.911, 9.973, 23.105], [7.886, 6.439, 19.283], [0.561, 8.222, 23.526], [0.555, 1.226, 23.528], [4.661, 2.974, 23.105], [4.681, 4.578, 19.897], [0.559, 4.722, 23.526], [9.828, 6.687, 18.944], [3.368, 8.225, 23.468], [7.792, 9.77, 18.437], [9.91, 2.974, 23.103], [6.304, 3.279, 16.098], [1.383, 1.222, 17.369], [3.496, 1.284, 17.284], [6.135, 9.972, 21.706], [8.658, 6.476, 21.518], [0.276, 1.098, 14.292], [3.279, 6.75, 18.199], [0.95, 6.573, 16.995], [5.959, 10.012, 15.684], [3.544, 7.162, 15.324], [2.122, 4.86, 13.219], [3.0, 3.332, 17.664], [3.046, 9.76, 17.792], [1.65, 9.694, 14.107], [8.004, 8.335, 13.598], [7.034, 4.671, 14.604], [9.884, 4.441, 15.768], [5.925, 3.232, 18.049], [4.565, 8.404, 19.004], [8.771, 6.792, 15.342], [9.768, 0.757, 16.379]]}, "notes_on_the_results": {"known_limit": "Where our DFT code holds a lanthanide's 4f shell in the core, it uses pslibrary's PAW files with an added f projector. That projector was set by agreement with VASP, so a repeat in VASP isn't wholly independent. "}, "run_times": ["melt and quench of 2 cells with the learned potential PET-MAD, 64 runs (160 atoms): 2,707 to 10,926 s each on 4 vCPUs (AMD EPYC, Intel Xeon).", "r²SCAN relaxation in our DFT code, 126 runs (160 atoms): 123 to 1,698 s each on 16 vCPUs (AMD EPYC, Intel Xeon).", "HSE06 single point in our DFT code, 4 runs (160 atoms): 469 to 783 s each on 16 vCPUs (AMD EPYC, Intel Xeon)."]}